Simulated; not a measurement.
{"formula": "LuTaB4", "space_group": "Immm", "property": "plasma frequency and Fermi velocity", "method": {"name": "r²SCAN", "program": "The DFT code and BoltzTraP2 26.3.1", "known_error": "In our tests on 28 metals, its plasma frequencies missed the measured ones by 13% in the median and were mostly too high, most of all in the magnets Fe and FeSn, at 1.7 and 2.6 times the measured."}, "notes": ["BoltzTraP2 interpolated the bands from 4017 irreducible k-points. The sums over the Fermi surface are at 300 K, without spin–orbit coupling. The plasma frequency is Drude's, unscreened. All electrons are taken to have one mean free path λ, which isn't calculated. Correlations that make electrons heavier are left out."], "structure": {"cell": {"a": 3.134, "b": 5.423, "c": 6.94}, "sites": [["Lu", "2a", 0, 0, 0], ["Ta", "2c", 0.5, 0.5, 0], ["B", "8l", 0, 0.3348, 0.2498]], "relaxed_in": "r²SCAN", "starting_structure": "a calculated one from the Alexandria database"}, "values": {"plasma_frequency_eV": 4.52, "rms_fermi_velocity_1e5_m_per_s": 8.34, "resistivity_times_mean_free_path_1e-16_ohm_m2": 20.8, "lowest_plasma_frequency_eV": 4.42, "highest_plasma_frequency_eV": 4.62, "resistivity_times_mean_free_path_along_best_axis_1e-16_ohm_m2": 19.8, "resistivity_times_mean_free_path_along_worst_axis_1e-16_ohm_m2": 22.2}, "ground_state": {"method": "r²SCAN", "program": "dft", "energy_above_hull_meV_per_atom": 23, "magnetic_order": "none"}, "notes_on_the_results": {"notes": ["The plasma frequency is 4.62 eV along b, 4.52 along a and 4.42 along c, with a root mean square of 4.52. On their own k-mesh, these sums have 0.11 states per eV and atom at the Fermi level.", "The resistivity times λ is 19.8 × 10⁻¹⁶ Ω m² along a, 20.6 along b and 22.2 along c, with a harmonic mean of 20.8.", "The remaining notes are on the crystal's structure and ground state.", "The crystal lies 23 meV per atom above another structure of this formula, one from our own calculations in space group P6/mmm."]}, "run_times": {"this_property": ["r²SCAN single point with band energies, 4 runs (6 atoms, 800 k-points): from 11 s (bands at 200 k-points) to 22 s (bands at 320 k-points) on 4 vCPUs (Intel Xeon), summing to 64 s.", "r²SCAN single point with band energies, 4 runs (6 atoms, 800 k-points): from 7 s (bands at 2,009 k-points) to 32 s (bands at 1,408 k-points) on 16 vCPUs, summing to 61 s.", "BoltzTraP2, band interpolation and Boltzmann transport, 3 runs (6 atoms, 2 bands): from 7 s (200 irreducible k-points) to 13 s (1,408 irreducible k-points) on 4 vCPUs (AMD EPYC), summing to 28 s.", "BoltzTraP2, band interpolation and Boltzmann transport (6 atoms, 2 bands, 4,017 irreducible k-points): 44 s on 32 vCPUs (AMD EPYC).", "Together these used 46 vCPU-minutes."]}}